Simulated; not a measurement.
{"formula": "SrAgBiF6", "space_group": "P4_2nm", "property": "band gap under pressure", "method": {"name": "r²SCAN, from cells of slightly less and more volume with the shape and atoms relaxed, at 0 K", "program": "dft", "known_error": "In our tests of r²SCAN on nine mostly stiff crystals without moments, the gap's dE/d ln V was on average 1.0 eV from the measured one and its dE/dP 7 meV per GPa, though a soft crystal's error per GPa can be many times that."}, "notes": ["The slopes leave out spin–orbit coupling, which can change them.", "The remaining notes are on the crystal's structure and ground state.", "r²SCAN puts Cu's and Ag's filled d levels too high, so such a compound's gap is typically 1 to 2 eV too narrow, and can close.", "With spin–orbit coupling a gap in r²SCAN is usually too narrow, so it needn't be nearer the real one than the gap without."], "caution": "Some of these results are doubtful; see the notes after them.", "values": {"gap_slope_with_pressure_meV_per_GPa": -71.5, "gap_slope_with_log_volume_eV": 3.65, "least_direct_gap_slope_with_log_volume_eV": 3.81, "hydrostatic_bulk_modulus_GPa": 51.1}, "structure": {"cell": {"a": 5.406, "c": 11.425}, "sites": [["Ag", "2a", 0, 0, 0], ["Sr", "2a", 0, 0, 0.3338], ["Bi", "2a", 0, 0, 0.664], ["F", "4c", 0.1889, 0.1889, 0.5061], ["F", "4c", 0.1871, 0.1871, 0.8155], ["F", "4c", 0.2047, 0.2047, 0.1731]], "relaxed_in": "r²SCAN", "starting_structure": "a calculated one from the Alexandria database"}, "ground_state": {"method": "r²SCAN", "program": "dft", "energy_above_hull_meV_per_atom": 107, "band_gap_eV": 3.77, "band_gap_with_spin_orbit_eV": 3.18, "magnetic_order": "none"}, "notes_on_the_results": {"notes": ["With 2% less and more volume (steps of 0.02 in ln V), and the shape and atoms relaxed, the pressure changes by +1.07 and −0.98 GPa, which is a bulk modulus of 51.1 GPa. Each 1% of volume changes a by 0.51% and c by −0.02%.", "The r²SCAN gap changes by −75 meV when squeezed and by +71 meV when stretched, so dE/d ln V is 3.65 eV and dE/dP is −71.5 meV per GPa.", "The least direct gap changes by −78 meV when squeezed and by +75 meV when stretched, so its dE/d ln V is 3.81 eV and its dE/dP is −74.6 meV per GPa.", "A small strain leads to a lower energy, so the structure may be unstable, and these results are for it with its symmetry kept."]}, "run_times": {"this_property": ["r²SCAN relaxation in a fixed cell, 7 runs (18 atoms, 128 k-points): from 12 s (1 step) to 45 s (5 steps) on 16 vCPUs (AMD EPYC), summing to 2.7 min.", "r²SCAN single point with band energies, 3 runs (18 atoms, 32 k-points): from 22 s (bands at 18 k-points) to 24 s (bands at 17 k-points) on 4 vCPUs (AMD EPYC), summing to 70 s.", "Together these used 47 vCPU-minutes."]}}